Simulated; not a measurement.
{"formula": "FeTi(PO4)2", "space_group": "P2_1/m", "property": "orbital make-up of the electronic states", "method": {"name": "r²SCAN+U (U = 2.5 eV on Fe and 1.4 eV on Ti), with Löwdin's projections of the states", "program": "our DFT code", "known_error": "In our tests on eleven compounds of Cr to Ni, VASP's U, which acts on other orbitals than our DFT code's, gave the d states 1 to 9 points more of the valence edge, in one made the lowest empty state another band's, and moved the d states' centre up by up to 0.4 eV and the anion's p down by up to 0.6 in the five where those were compared, while another choice of orbitals often changes a share by 10 to 60% of itself."}, "notes": ["Our DFT code projects the states on free atoms' orbitals, made orthogonal by Löwdin's method, and our own script averages over energy, so counts and shares are approximate.", "A shell's centre is the mean energy of the middle 80% of its filled states, over all its element's atoms, and its marks are the means around their 10% and 90% points. Its count includes its share of the bonds, so a formally empty shell has one too.", "What a shell has below the lowest energy that is counted, as in the 2s bands of N, O and F, is left out, so its count can be short.", "Energies are from the valence-band top, and states are counted down to −12 eV. A shell may have gaps between its marks, so its centre is a mean and needn't be a level. Weight in a distant band can pull a mark far out, and the centre too.", "The U lowers the filled states of the shell that it acts on and raises the empty ones, so these figures depend on its size.", "The shares of the highest filled and the lowest empty state are means over any states that are degenerate with them. Those within 0.3 eV can differ, since a flatter band nearby can outweigh that state.", "The rest of the states lies in shells that aren't named, such as most elements' outer s, or in no orbital, as between the atoms. Most metals' empty p shells aren't projected on, so their neighbours' counts and shares take in part of that weight.", "The remaining notes are on the crystal's structure and ground state.", "In our tests on oxides, the gap in r²SCAN with a U missed measured ones by 0.5 eV on average, and was about as often too wide as too narrow.", "r²SCAN+U can choose the wrong magnetic order, or give one to a crystal that really has none."], "caution": "The crystal's structure or ground state is in some doubt; see the notes after the results.", "values": {"filled_shells": {"Fe 3d": {"electrons_per_atom": 6.2, "centre_eV": -3.17, "lower_mark_eV": -6.1, "upper_mark_eV": -0.3}, "Ti 3d": {"electrons_per_atom": 1.9, "centre_eV": -5.41, "lower_mark_eV": -8.6, "upper_mark_eV": -2.7}, "P 3p": {"electrons_per_atom": 1.0, "centre_eV": -7.0, "lower_mark_eV": -8.0, "upper_mark_eV": -4.2}, "O 2p": {"electrons_per_atom": 5.0, "centre_eV": -4.77, "lower_mark_eV": -8.1, "upper_mark_eV": -2.4}}, "shares_within_0.3_eV_of_the_valence_band_top_percent": {"Fe 3d": 92, "O 2p": 6, "Ti 3d": 2, "the rest": 1}, "shares_within_0.3_eV_of_the_conduction_band_bottom_percent": {"Ti 3d": 82, "O 2p": 13, "P 3p": 2, "Fe 3d": 1, "the rest": 3}, "shares_of_the_highest_filled_state_percent": {"Fe 3d": 92, "O 2p": 7, "Ti 3d": 1, "the rest": 1}, "shares_of_the_lowest_empty_state_percent": {"Ti 3d": 84, "O 2p": 9, "P 3p": 2, "Fe 3d": 1, "the rest": 4}}, "structure": {"cell": {"a": 4.913, "b": 5.904, "c": 9.848, "beta": 90.04}, "sites": [["Fe", "2e", 0.0439, 0.25, 0.271], ["Ti", "2e", 0.4518, 0.25, 0.7747], ["P", "2e", 0.5737, 0.25, 0.0929], ["P", "2e", 0.8717, 0.25, 0.5978], ["O", "2e", 0.1699, 0.25, 0.6437], ["O", "2e", 0.2698, 0.25, 0.1069], ["O", "2e", 0.6511, 0.25, 0.9411], ["O", "2e", 0.8506, 0.25, 0.4467], ["O", "4f", 0.2859, 0.5523, 0.3317], ["O", "4f", 0.2881, 0.543, 0.8357]], "relaxed_in": "r²SCAN+U (U = 2.5 eV on Fe and 1.4 eV on Ti)", "starting_structure": "a calculated one from the Materials Project"}, "ground_state": {"method": "r²SCAN+U", "program": "our DFT code", "energy_above_hull_meV_per_atom": 26, "magnetic_order": "antiferromagnetic"}, "notes_on_the_results": {"notes": ["The remaining notes are on the crystal's structure and ground state.", "Another structure of this formula, one from the Materials Project in space group R3, lies 7 meV per atom below the crystal.", "The electrons with a U may settle in several states, and this is the lowest that a search found in this cell."]}, "run_times": {"this_property": ["Our DFT code, r²SCAN+U single point with density of states (48 atoms, 48 k-points, 384-point k-mesh for the density of states, spin-polarised): 7.7 min on 16 vCPUs (AMD EPYC)."]}}